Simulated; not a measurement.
{"formula": "La2RhGa4Sn2", "space_group": "I4/mmm", "property": "electric field gradients and quadrupole couplings", "method": {"name": "r²SCAN", "program": "dft", "known_error": "In our tests on 74 crystals, 83 quadrupole couplings of various elements lay typically 10% from the measured ones, and within 25% four times in five, though small ones can be far off."}, "notes": ["The gradients are for atoms at rest. Vzz is the tensor's principal value of largest size. A coupling is the size of eQVzz/h, for the isotope's tabulated quadrupole moment Q (Stone, IAEA, INDC(NDS)-0833, 2021).", "Spin–orbit coupling is left out, which can move the gradients at and beside Sn. In our tests it moved some heavy elements' by next to nothing, and Bi's in Bi₂Se₃ by over half."], "caution": "Some of these results are doubtful; see the notes after them.", "structure": {"cell": {"a": 6.529, "c": 9.263}, "sites": [["La", "4d", 0, 0.5, 0.25], ["Rh", "2a", 0, 0, 0], ["Ga", "8h", 0.2755, 0.2755, 0], ["Sn", "4e", 0, 0, 0.2869]], "relaxed_in": "r²SCAN", "starting_structure": "a calculated one from the Alexandria database"}, "values": {"sites": {"La": {"Vzz_1e21_V_per_m2": -1.16, "asymmetry": 0.0, "isotope": "139La", "quadrupole_coupling_size_MHz": 5.78, "highest_NQR_line_MHz": 1.24}, "Rh": {"Vzz_1e21_V_per_m2": null}, "Ga": {"Vzz_1e21_V_per_m2": -2.24, "asymmetry": 0.85, "Vzz_axis": "at right angles to c (towards a neighbouring Rh)", "isotope": "69Ga", "quadrupole_coupling_size_MHz": 9.28, "highest_NQR_line_MHz": 5.16}, "Sn": {"Vzz_1e21_V_per_m2": null}}}, "ground_state": {"method": "r²SCAN", "program": "dft", "energy_above_hull_meV_per_atom": 79, "magnetic_order": "none"}, "notes_on_the_results": {"notes": ["In 10²¹ V/m², Vzz comes out as +0.05 (asymmetry 0.00) at Rh and +0.07 (asymmetry 0.00) at Sn. That isn't given as a value, since it changes much with the k-points.", "By Löwdin's projections, Ga's p orbital along the axis of Vzz holds 0.69 electrons, and the two across it 0.68 each on average. These counts move charge from anions to cations, so they compare only between sites with like neighbours, and to about 0.03 electron. In our tests an imbalance of under 0.2 electron followed the gradient poorly.", "At La, a coarser mesh of k-points may change the gradient by up to a quarter, or by 0.04 × 10²¹ V/m² where it is small.", "Where the asymmetry is near 1, Vzz's sign and axis say little."]}, "run_times": {"this_property": ["r²SCAN single point with electric field gradients (9 atoms, 2,025 k-points): 15 s on 16 vCPUs (AMD EPYC).", "r²SCAN single point with electric field gradients (9 atoms, 10×10×10 k-mesh): 15 s on 4 vCPUs (AMD EPYC).", "r²SCAN single point (9 atoms, 432 k-points): 13 s on 4 vCPUs (AMD EPYC).", "Together these used 5.9 vCPU-minutes."]}}